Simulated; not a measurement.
{"formula": "NaBC6H3F5", "space_group": "P2_1", "property": "spin–orbit splittings at the band edges", "method": {"name": "r²SCAN with spin–orbit coupling", "program": "dft", "known_error": "In our tests on 11 semiconductors with no atom heavier than tellurium, r²SCAN's split-off energies were typically 5% under the measured ones (in Carrier and Wei, arXiv:cond-mat/0403409), while its gaps are usually too narrow, and its spin splittings have had only one test against measurement (Sakano et al., arXiv:1205.3005)."}, "notes": ["The bands, and so the gap, were made self-consistent with spin–orbit coupling, with no atom moved.", "Coordinates of k are in the reciprocal axes of the conventional cell.", "The remaining notes are on the crystal's structure and ground state.", "The gap in r²SCAN+rVV10 is typically 20 to 30% too narrow, by our tests."], "values": {"r²SCAN_gap_without_the_coupling_eV": 4.06, "r²SCAN_gap_with_the_coupling_eV": 4.06, "valence_top_at": "zone-boundary point k = (0.5, 0, 0)", "conduction_bottom_at": "Γ", "valence_spin_splitting_meV": 0, "valence_spin_splitting_coefficient_α_eV_Å": "under 0.05", "conduction_spin_splitting_meV": 0, "conduction_spin_splitting_coefficient_α_eV_Å": "under 0.05"}, "structure": {"cell": {"a": 4.5, "b": 6.14, "c": 12.531, "beta": 89.49}, "sites": [["Na", "2a", 0.2062, 0, 0.4115], ["B", "2a", 0.2924, 0.2337, 0.5954], ["C", "2a", 0.2518, 0.8872, 0.7214], ["C", "2a", 0.3204, 0.5354, 0.1425], ["C", "2a", 0.3299, 0.7601, 0.8084], ["C", "2a", 0.3765, 0.088, 0.6976], ["C", "2a", 0.4109, 0.6548, 0.23], ["C", "2a", 0.451, 0.3344, 0.1234], ["H", "2a", 0.0505, 0.1804, 0.5605], ["H", "2a", 0.2872, 0.4265, 0.6193], ["H", "2a", 0.4818, 0.212, 0.5246], ["F", "2a", 0.0331, 0.8066, 0.6577], ["F", "2a", 0.1119, 0.6101, 0.0774], ["F", "2a", 0.1947, 0.5712, 0.8284], ["F", "2a", 0.2746, 0.8501, 0.2444], ["F", "2a", 0.3685, 0.2152, 0.0404]], "relaxed_in": "r²SCAN+rVV10", "starting_structure": "a measured one from the Crystallography Open Database"}, "ground_state": {"method": "r²SCAN+rVV10", "program": "dft", "energy_above_hull_meV_per_atom": 727, "magnetic_order": "none"}, "notes_on_the_results": {"notes": ["Without the coupling, neither edge is a threefold level that lies clear of the other bands, so no split-off energy is given.", "Spins at the valence edge: the band's two branches lie within 1 meV of each other. Near the zone-boundary point k = (0.5, 0, 0) they have no splitting that is linear in k, or one with a coefficient under 0.05 eV Å.", "Spins at the conduction edge: the band's two branches lie within 1 meV of each other. Near Γ they have no splitting that is linear in k, or one with a coefficient under 0.05 eV Å.", "The remaining notes are on the crystal's structure and ground state.", "Its volume ends 8% smaller than in the measured structure from which it began. The calculation leaves out thermal and zero-point expansion."]}, "run_times": {"this_property": ["r²SCAN single point (32 atoms, 30 k-points): 20 s on 4 vCPUs (AMD EPYC).", "r²SCAN single point (32 atoms, 112 k-points): 18 s on 16 vCPUs (AMD EPYC).", "r²SCAN single point with band energies, 2 runs (32 atoms, 30 k-points): 10 s (bands at 69 k-points) and 11 s (bands at 25 k-points) on 16 vCPUs (AMD EPYC).", "r²SCAN+SOC single point with band energies (32 atoms, 30 k-points, with a search for the band edges over many further k-points): 94 s on 16 vCPUs (AMD EPYC).", "Together these used 37 vCPU-minutes."]}}